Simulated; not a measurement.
{"film": "amorphous In–Ga oxide (In:Ga = 1:5)", "defect": "one added H", "method": "Plane-wave PAW DFT in VASP 6.6.1, with the potentials In_d, Ga_d_GW, Zn, O and H, at 450 eV, in a periodic amorphous cell of about 72 metal atoms, made self-consistent at the one k-point (¼, ¼, ¼). Each run begins with a rough one in PBEsol, which in a charged cell gives a BRMIX warning, as it starts from neutral atoms. Every run is a single point at a structure that r²SCAN relaxed in our DFT code, in a cell that a learned potential had quenched. A defect's structure is a minimum from a search about one site. It needn't be the lowest there, nor its charge the stable one. The cell has one defect for about 100 O, and a uniform background cancels any charge. Its O are matched to the perfect film's by the least movement, which also names any vacant site, and a distance from the defect is from the nearest of that site and its H. The O K edge is the absorption of X-rays by one O's 1s electron, in the dipole approximation, as the mean of three polarisations. The cell is made self-consistent, without spin, with a whole 1s electron or half of one taken from that O and from the cell, in the meta-GGA r²SCAN or LAK. With that density held, the empty levels are found at four special k-points. A line's energy is its level, plus the cost in total energy of the whole hole in the same functional, plus one constant for each method, which puts crystalline ZnO's highest peak at 537.6 eV, the median of seven published spectra, which span 1.1 eV. Lines are Gaussians, 1 eV wide at half height, and there are no vibrations or excitations of a second electron. Everything is for 528 to 548 eV. The edge is where the cross-section first reaches 0.25 Mb, the mean energy is weighted by it, and a peak is a maximum that stands out by 3% of the highest. An initial-state shift is the depth of r²SCAN's 1s level with no hole, less the mean in the perfect cell. For that, the levels of the half of the atoms that lie furthest from the defect are aligned with the perfect cell's. The O is the hydroxyl's, or at a vacancy the one within 4 Å whose level the vacancy changes most, up or down. It's compared with the O at the same site of the perfect film. A film's spectrum would be the mean over all its O. The initial-state shifts aren't corrected for the charged defect's periodic images or background. In, Ga and Zn count as bonded to O within 2.65, 2.35 and 2.5 Å, and to H within 2.45, 2.2 and 2.25, and H to O within 1.3.", "film's_making": "The film is modelled by 8 cubic, periodic and stoichiometric cells of 180 atoms, with no surface and no hydrogen of their own. A learned potential cooled each from a melt, at 10 K/ps from 1,900 to 700 K, at no pressure. r²SCAN relaxed the cells to zero pressure, though a cube keeps a shear stress of about 1 GPa, and aged them: it put a vacancy (neutral, and +2) or a proton at each O, or a hydride beside each metal atom, relaxed, undid that and relaxed again, and kept any form that was over 0.04 eV lower with no O–O or metal–metal bond. A wider search can still find lower ones. A sputtered or ALD film isn't made so, and its structure may differ.", "known_errors": "At three sites in r²SCAN with a whole hole, a 3×3×3 mesh in place of the four k-points changed the cross-section by 1% on average, and moved the edge and peaks by at most 0.1 eV, though a faint peak can come or go. No larger cell was tried, and no second code has repeated a spectrum.", "lab_check": "Six measured peaks of crystalline β-Ga₂O₃, In₂O₃ and Mg(OH)₂ were compared with our nearest ones. On the scale that we had fixed beforehand, from the highest peaks of ZnO and MgO, r²SCAN's with a whole hole were 1.0 eV off on average, or 30% of the peaks' spacing, which misses our bar of 15%. That matched different peaks of MgO, so after seeing the spectra we set the scale here on ZnO alone. On it the miss is 0.5 eV (15%) with a whole hole in either functional, which is no fresh test. Half a hole does as well on the oxides, but gives no separate first peak in the hydroxide. The heights weren't checked, and we found no measured spectrum of a film like these or of a defect.", "series": "O K edges: added H atoms in amorphous In–Ga oxide (In:Ga = 1:5)", "cell": {"name": "cell 1, site 81", "atoms_with_no_defect": "In12 Ga60 O108", "side_Å": 12.97, "film's_density_g/cm³": 5.5}, "charge": "+1", "hydrogen_is": "a hydroxyl", "atoms_within_4_Å_of_the_defect_or_described_below,_by_their_numbers_in_this_cell,_xyz_in_Å": "H 180: 0.00 0.00 0.00; O 154: -0.36 -0.09 0.91; O 160: 1.37 -1.33 -0.71; O 174: -1.29 1.51 -1.28; In 9: 0.29 -2.26 0.86; Ga 28: 1.05 0.87 2.08; In 8: -1.85 1.58 0.85; O 116: 2.49 0.75 0.68; O 83: 0.09 2.41 1.39; Ga 42: 0.25 2.28 -1.97; O 103: 1.86 -1.46 2.08; O 78: -2.58 -1.46 -1.08; O 153: 1.73 1.29 -2.32; Ga 41: 3.10 -1.19 0.47; Ga 31: 3.06 1.07 -1.10; Ga 14: 1.53 -2.13 -2.34; O 91: -0.98 -2.21 2.56; O 146: -0.85 -3.42 -0.43; O 107: 0.23 0.27 3.70; Ga 66: -2.00 -1.77 -2.79; O 124: -0.26 -2.25 -3.14; Ga 62: -1.40 -0.71 3.57; O 145: -2.47 0.70 2.93; O 178: -3.82 0.73 0.60; Ga 22: -2.34 1.40 -2.85", "O": "atom 154", "is": "a hydroxyl's O", "neighbours_(and_how_many_O_each_metal_has)": "Ga at 2.07 Å (5 O), In at 2.24 Å (6 O), In at 2.26 Å (6 O); H at 0.978 Å", "from_the_defect_Å": 0.98, "in_the_perfect_film": "Ga at 1.95 Å (5 O), In at 2.08 Å (5 O), In at 2.09 Å (6 O), Ga at 2.27 Å (5 O)", "moved_from_there_Å": 0.48, "initial-state_shift_in_r²SCAN_eV": 0.75, "of_which_the_change_from_the_perfect_film_eV": 1.18, "absorption_in_the_perfect_film": {"cross-section_in_Mb_at_every_0.5_eV_from_528_eV": {"r²SCAN, whole hole": "0.00 0.00 0.00 0.00 0.00 0.01 0.03 0.10 0.25 0.43 0.65 0.89 1.05 0.90 0.68 0.66 0.60 0.53 0.53 0.59 0.72 0.84 0.83 0.81 0.77 0.72 0.65 0.58 0.61 0.63 0.56 0.49 0.44 0.36 0.29 0.26 0.23 0.24 0.27 0.27 0.28", "r²SCAN, half a hole": "0.00 0.00 0.00 0.00 0.01 0.03 0.08 0.16 0.25 0.42 0.63 0.77 0.95 0.92 0.85 0.82 0.69 0.58 0.56 0.64 0.77 0.84 0.91 0.97 1.00 0.95 0.78 0.72 0.78 0.80 0.77 0.71 0.58 0.46 0.37 0.30 0.29 0.30 0.31 0.31 0.32", "LAK, whole hole": "0.00 0.00 0.00 0.00 0.00 0.01 0.04 0.12 0.26 0.43 0.66 0.88 1.02 0.88 0.68 0.64 0.57 0.50 0.51 0.56 0.70 0.81 0.80 0.77 0.71 0.65 0.61 0.56 0.59 0.62 0.57 0.51 0.45 0.35 0.29 0.25 0.23 0.24 0.27 0.27 0.28"}, "peaks_in_eV_(and_Mb)": {"r²SCAN, whole hole": "534.0 (1.05), 538.6 (0.85), 542.4 (0.63)", "r²SCAN, half a hole": "534.2 (0.97), 540.1 (1.00), 542.3 (0.80)", "LAK, whole hole": "534.0 (1.02), 538.6 (0.82), 542.4 (0.62)"}, "edge_eV": {"r²SCAN, whole hole": 532.01, "r²SCAN, half a hole": 532.01, "LAK, whole hole": 531.98}, "mean_energy_eV": {"r²SCAN, whole hole": 538.75, "r²SCAN, half a hole": 539.08, "LAK, whole hole": 538.74}}, "absorption_with_the_defect": {"cross-section_in_Mb_at_every_0.5_eV_from_528_eV": {"r²SCAN, whole hole": "0.00 0.00 0.00 0.00 0.00 0.00 0.00 0.00 0.00 0.02 0.06 0.16 0.32 0.54 0.91 1.34 1.48 1.20 0.93 0.85 0.81 0.77 0.82 0.84 0.81 0.77 0.73 0.75 0.79 0.71 0.57 0.51 0.51 0.44 0.39 0.39 0.38 0.33 0.28 0.25 0.23", "r²SCAN, half a hole": "0.00 0.00 0.00 0.00 0.00 0.00 0.00 0.00 0.01 0.04 0.09 0.17 0.29 0.47 0.63 0.82 0.88 0.85 0.91 0.98 0.92 0.89 1.00 1.07 1.06 1.01 0.95 0.98 1.07 0.94 0.75 0.73 0.69 0.60 0.56 0.55 0.50 0.43 0.36 0.32 0.30", "LAK, whole hole": "0.00 0.00 0.00 0.00 0.00 0.00 0.00 0.00 0.00 0.01 0.05 0.14 0.29 0.53 0.93 1.43 1.57 1.19 0.86 0.78 0.75 0.73 0.77 0.79 0.76 0.74 0.70 0.70 0.74 0.72 0.60 0.52 0.51 0.47 0.40 0.39 0.39 0.33 0.28 0.24 0.23"}, "peaks_in_eV_(and_Mb)": {"r²SCAN, whole hole": "535.9 (1.49), 539.4 (0.84), 542.0 (0.79)", "r²SCAN, half a hole": "535.9 (0.89), 537.5 (0.98), 539.6 (1.08), 542.0 (1.07)", "LAK, whole hole": "535.8 (1.59), 539.3 (0.79), 542.2 (0.75)"}, "edge_eV": {"r²SCAN, whole hole": 533.8, "r²SCAN, half a hole": 533.87, "LAK, whole hole": 533.87}, "mean_energy_eV": {"r²SCAN, whole hole": 539.52, "r²SCAN, half a hole": 540.27, "LAK, whole hole": 539.52}}, "change_from_the_perfect_film_eV": {"edge": {"r²SCAN, whole hole": 1.79, "r²SCAN, half a hole": 1.87, "LAK, whole hole": 1.89}, "mean energy": {"r²SCAN, whole hole": 0.76, "r²SCAN, half a hole": 1.19, "LAK, whole hole": 0.78}}, "run_times": ["r²SCAN ground state, with core levels and field gradients, in VASP, 2 runs (180 to 181 atoms): 590 to 608 s each on 16 vCPUs (AMD EPYC, Intel Xeon).", "r²SCAN single point with a core hole, and its absorption at that density, in VASP, 2 runs (180 to 181 atoms): 1,450 to 1,592 s each on 16 vCPUs (AMD EPYC).", "r²SCAN single point with half a core hole, and its absorption at that density, in VASP, 2 runs (180 to 181 atoms): 2,222 to 2,762 s each on 16 vCPUs (AMD EPYC, Intel Xeon).", "LAK single point with a core hole, and its absorption at that density, in VASP, 2 runs (180 to 181 atoms): 2,329 to 3,464 s each on 16 vCPUs (Intel Xeon).", "LAK ground state, with core levels and field gradients, in VASP, 2 runs (180 to 181 atoms): 637 to 657 s each on 16 vCPUs (AMD EPYC)."]}